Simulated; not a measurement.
{"formula": "Sc3RuIn", "space_group": "Fmmm", "property": "Bader charges", "method": {"name": "r²SCAN, with Bader's analysis of the density", "program": "our DFT code", "known_error": "In our tests on over 100 crystals, our DFT code's and VASP's mean charges of an element differed by 0.01 e in the median, and by about 0.3 e at most, in perchlorates, where our DFT code's match a calculation with all the electrons."}, "notes": ["Sites are numbered by element in the order of the structure's list, and are given only where an element's atoms differ by 0.05 e or more.", "A Bader charge is not an oxidation state: in a salt it's usually smaller, and in an alloy it also counts how the atoms share the space.", "Our own script averages the atoms' charges, and gives any maximum of the density on a bond between two like atoms of a non-metal or metalloid to those atoms.", "Electrons between the atoms, as in an electride, count as an atom's unless the density has a maximum there."], "values": {"mean_charges_e": {"Sc": 1.37, "Ru": -2.55, "In": -1.57}, "charges_of_unlike_sites_e": {"Sc1": 1.45, "Sc2": 1.34}, "mean_basin_volumes_Å3": {"Sc": 13.2, "Ru": 31.5, "In": 35.4}}, "structure": {"cell": {"a": 6.188, "b": 8.962, "c": 15.355}, "sites": [["Sc", "8i", 0, 0, 0.2019], ["Sc", "16m", 0, 0.194, 0.3871], ["Ru", "8f", 0.25, 0.25, 0.25], ["In", "8g", 0.2171, 0, 0]], "relaxed_in": "r²SCAN", "starting_structure": "a calculated one from the Alexandria database"}, "ground_state": {"method": "r²SCAN", "program": "our DFT code", "energy_above_hull_meV_per_atom": 88, "magnetic_order": "none"}, "run_times": {"this_property": ["Our DFT code, r²SCAN single point with Bader charges (10 atoms, 504 k-points): 26 s on 4 vCPUs (AMD EPYC)."]}}